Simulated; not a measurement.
{"formula": "GaCl4", "space_group": "C2/m", "property": "effective masses", "method": {"name": "r²SCAN+rVV10 without spin–orbit coupling or phonons, as the bare bands' conductivity masses, averaged over each edge's carriers at 300 K", "program": "The DFT code and BoltzTraP2 26.3.1"}, "notes": ["A carrier's mass is the harmonic mean over directions.", "The distance to the next band is the least at one k-point, among the states within 0.1 eV of the edge.", "A density-of-states mass gives the effective density of states at 300 K, and can lie under the conductivity mass where a band isn't parabolic.", "Coordinates of k are in the reciprocal axes of the conventional cell.", "The remaining notes are on the crystal's structure and ground state.", "In a crystal of molecules, the gap in r²SCAN+rVV10 was typically 35 to 45% narrower than by G₀W₀ in our tests."], "values": {"electron_mass_mₑ": 18, "electron_masses_by_direction_mₑ": {"at 2° from a": 9.6, "at 2° from the normal to the ab plane": 23, "along b": 44}, "electron_density_of_states_mass_mₑ": 11, "effective_density_of_conduction_states_at_300_K_per_cm3": 9.4e+20, "conduction_bottom_at": "near k = (0.38, 0, −0.01)", "distance_to_the_next_conduction_band_eV": 0.49, "hole_mass_mₑ": 3.9, "hole_masses_by_direction_mₑ": {"along b": 2.7, "along a": 2.8, "normal to the ab plane": 35}, "hole_density_of_states_mass_mₑ": 4.3, "effective_density_of_valence_states_at_300_K_per_cm3": 2.2e+20, "valence_top_at": "Γ", "distance_to_the_next_valence_band_eV": 0.21}, "structure": {"cell": {"a": 12.157, "b": 6.737, "c": 6.822, "beta": 94.01}, "sites": [["Ga", "4i", 0.1287, 0, 0.082], ["Cl", "4g", 0, 0.2422, 0], ["Cl", "4i", 0.1663, 0, 0.3886], ["Cl", "4i", 0.252, 0, 0.876], ["Cl", "4i", 0.418, 0, 0.4659]], "relaxed_in": "r²SCAN+rVV10", "starting_structure": "a calculated one from the Open Quantum Materials Database"}, "ground_state": {"method": "r²SCAN+rVV10", "program": "dft", "energy_above_hull_meV_per_atom": 6, "magnetic_order": "none"}, "notes_on_the_results": {"notes": ["The remaining notes are on the crystal's structure and ground state.", "The crystal's relaxation began in space group P-1 with 10 atoms in the primitive cell, and ended within 0.03 Å of the higher symmetry of space group C2/m."], "on_the_method": {"known_error": "We have no test on crystals of molecules or on bands as narrow as its electrons' and holes', whose masses depend strongly on the functional, and whose real carriers often hop as small polarons."}}, "run_times": {"this_property": ["r²SCAN+rVV10 single point with band energies, 4 runs (10 atoms, 48 k-points): from 5 s (bands at 112 k-points) to 16 s (bands at 320 k-points) on 16 vCPUs (AMD EPYC), summing to 37 s.", "r²SCAN+rVV10 single point with band energies (10 atoms, 48 k-points, bands at 1 k-point): 6 s on 4 vCPUs (AMD EPYC).", "BoltzTraP2, band interpolation and Boltzmann transport (10 atoms, 3 bands, 371 irreducible k-points): 5 s on 4 vCPUs (AMD EPYC).", "Together these used 11 vCPU-minutes."]}}